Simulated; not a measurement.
{"step": "C2H2* → 2 CH*", "face": "Ni(111)", "about": "Part of a network of reactions for the thermal atomic layer deposition of Ni on itself. The slab was cut from the crystal at rev-vdW-DF2's lattice (a = 3.497 Å), and is 6.1 Å thick, with its lowest 50% of atoms held. It's a magnet in rev-vdW-DF2, with up to 0.7 μB on an atom, and the learned potentials that proposed its structures take no spin. In rev-vdW-DF2's tests of this slab with Cl, CO and an adatom, a finer k-mesh than the energies' moved an energy of adsorption by up to 0.01 eV (0.8%), a wider cell (where the site was the same) by 0.007 eV (0.4%), and more held layers by 0.01 eV (0.6%), where the percentages are of those energies' mean size. r²SCAN+rVV10 makes the clean slab a stronger magnet than rev-vdW-DF2 does (0.81 μB an atom against 0.65), and can stand apart on it: counted from CH₄ and H₂, it puts a C atom 0.48 eV higher, against at most 0.13 on the pure metals without spin.", "method": "Plane-wave PAW DFT in our DFT code. rev-vdW-DF2 made the structures and vibrations, from starts that learned potentials proposed, and r²SCAN+rVV10, optB88-vdW and RPBE are single points on those structures. optB88-vdW is close kin to rev-vdW-DF2, so their agreement shows little, and RPBE has no dispersion, so it binds large fragments too weakly. A star marks what is adsorbed. Each fragment is alone in its cell on a clean face, where a film that grows is crowded and rough. Energies are electronic, with no zero-point energy unless they say so. The slab is Ni64, with its lowest 32 atoms held, in a cell of 0.85 nm² by 22.5 Å, with a dipole correction. Its k-mesh is 2×2 shifted for structures and 3×3 shifted for energies, which are extrapolated from a Gaussian smearing of 0.2 eV. Each energy had a search for lower electronic states. rev-vdW-DF2's also tested for a magnet, and the other methods have spin only where it found one. Wavenumbers are with the slab held still, so by the reduced mass the stretch of a bond to one of its atoms is too low, by up to about half where that atom is much the lighter. Reactants and products are each at their lowest found, and apart, from runs that aren't among those timed here. Free molecules and solids were relaxed in rev-vdW-DF2 too, in cells and meshes of their own, and each method has one cutoff for them and the slab. Atoms count as bonded within 1.22 times the sum of their covalent radii plus 0.1 Å, and hollows of different stacking aren't told apart.", "search": "The learned potential PET-MAD began 18 scans and 40 guesses with the bonds half made, and refined the lowest, which it also tried at 24 other places. Another learned potential climbed from 32 copies of the lowest tops. DFT tried 1 of the lowest paths, and a lower one may exist. Moves between sites and conformers are taken to be faster than the step. One calculator jumped between all these structures, which is the likely cause of any warning on its trajectory's energy.", "known_errors": ["Against 15 barriers of small molecules on Ru, Rh, Ir and NiAl, derived from measurements (three are those of functionals that match molecular beams, one of them RPBE), the mean absolute error was 0.41 eV (46% of the mean size) in rev-vdW-DF2, 0.50 (55%) in r²SCAN+rVV10, 0.35 (39%) in optB88-vdW and 0.16 (18%) in RPBE. On average rev-vdW-DF2 put the 7 from the gas 0.56 eV (77%) too low, the 5 splittings on the surface 0.29 eV (31%) too low and the 3 recombinations 0.28 eV (22%) too high. In rev-vdW-DF2, 29 differences between them of over 0.2 eV (0.87 on average) were 58% off, and 86% had the right sign. So rev-vdW-DF2 missed our pass mark (0.2 eV and 25%, with differences under 50% off and 85% right in sign). RPBE met it. Trends between faces are barely tested. No measured case had a halogen, a precursor or a large ligand, or was on Mo or a silicide.", "A random 162 steps were searched again on PET-MAD alone, about three times as hard and from another seed. In rev-vdW-DF2 its top was over 0.1 eV lower (about 14% of a typical barrier) in 24, and that much higher in 11. Only 10 of the lower ones were converged saddles that lead to the products, and those were at most 0.5 eV lower.", "As a test of the program alone, VASP made r²SCAN+rVV10 single points on the same structures for 1099 steps of smaller fragments without spin. Its barriers differed from our DFT code's by a mean 0.004 eV (0.6% of their mean size), and by at most 0.03."], "outcome": "The top is a saddle that was converged on DFT's forces, with a negative curvature along its mode. DFT relaxations from its two sides gave the structures before and after it. Those could stop at 0.05 eV/Å, so either may be a shelf and no true minimum.", "top_above_the_reactants_eV": {"rev-vdW-DF2": 1.07, "r²SCAN+rVV10": 1.18, "optB88-vdW": 1.07, "RPBE": 1.09, "range": "0.11 eV, 10% of their mean size (0.11 eV without RPBE)"}, "top_above_the_free_molecule_eV": {"rev-vdW-DF2": -1.76, "r²SCAN+rVV10": -1.81, "optB88-vdW": -1.58, "RPBE": -0.9, "range": "0.91 eV, 60% of their mean size (0.23 eV without RPBE)", "signs": "agree"}, "reaction_energy_eV": {"rev-vdW-DF2": 0.32, "r²SCAN+rVV10": 0.52, "optB88-vdW": 0.28, "RPBE": 0.31, "range": "0.24 eV, 67% of their mean size (0.24 eV without RPBE)", "signs": "agree"}, "rates": {"about": "By transition-state theory, at kT/h over the highest in free energy of the top and the two sides, with no tunnelling, diffusion or count of equivalent paths. Where two fragments meet, a constant is per site, and is to be multiplied by both coverages. The adsorbate's atoms vibrate harmonically on a rigid slab, with imaginary modes and those under 50 cm⁻¹ raised to that, which understates the entropy of what is loosely bound.", "°C": [200, 300, 400], "forward": {"rev-vdW-DF2_zero_point_change_to_the_top_eV": -0.06, "rev-vdW-DF2_prefactor_over_the_top_at_300_°C_per_s": "6.7e+12", "log10_rate_constant_per_s": {"rev-vdW-DF2": [2.0, 4.0, 5.3], "r²SCAN+rVV10": [0.8, 2.9, 4.4], "optB88-vdW": [2.0, 4.0, 5.3], "RPBE": [1.8, 3.8, 5.2], "range": [1.2, 1.1, 0.9], "range_without_RPBE": [1.2, 1.1, 0.9]}}, "backward": {"rev-vdW-DF2_zero_point_change_to_the_top_eV": -0.01, "rev-vdW-DF2_prefactor_over_the_top_at_300_°C_per_s": "9.3e+12", "log10_rate_constant_per_s": {"rev-vdW-DF2": [5.0, 6.5, 7.4], "r²SCAN+rVV10": [6.0, 7.2, 8.1], "optB88-vdW": [4.7, 6.1, 7.2], "RPBE": [4.7, 6.2, 7.2], "range": [1.3, 1.1, 0.9], "range_without_RPBE": [1.3, 1.1, 0.9]}}, "from_the_gas": {"about": "Of an ideal gas that is trapped at every collision, and then either leaves or takes this step, on 15 sites a nm².", "collisions_per_site_and_s_at_10_Pa": [16000.0, 14000.0, 13000.0], "log10_chance_per_collision": {"rev-vdW-DF2": [0.0, 0.0, 0.0], "r²SCAN+rVV10": [0.0, 0.0, 0.0], "optB88-vdW": [0.0, 0.0, 0.0], "RPBE": [0.0, 0.0, 0.0], "range": [0.0, 0.0, 0.0], "range_without_RPBE": [0.0, 0.0, 0.0]}}}, "in_rev-vdW-DF2": {"apart": {"C2H2*": "C to 3 Ni (×2)", "CH*": "C to 3 Ni"}, "along_the_path": {"before": {"eV_against_the_top_on_the_structures_mesh": -1.07, "parting_C1–C3_Å": 1.4, "bonded": "C to 3 Ni (×2)"}, "top": {"eV_against_the_top_on_the_structures_mesh": 0.0, "parting_C1–C3_Å": 1.9, "bonded": "C to 3 Ni (×2)"}, "after": {"eV_against_the_top_on_the_structures_mesh": -0.58, "parting_C1–C3_Å": 2.79, "bonded": "C to 3 Ni (×2)"}}, "at_the_top": {"bonds_to_the_slab_Å": {"C1–Ni(s)": [1.85, 1.87, 1.99], "C3–Ni(s)": [1.85, 1.86, 2.01]}, "own_bonds_Å": {"C1–H2": 1.1, "C1–C3": 1.9, "C3–H4": 1.1}, "bader_charge_e": -0.7, "bader_charges_e": {"C1": -0.43, "H2": 0.09, "C3": -0.43, "H4": 0.09}, "work_function_eV": {"clean": 5.33, "with_it": 4.93}, "d_band_centre_of_the_bonded_atoms_when_clean_eV": -1.46, "moment_of_the_cell_μB": {"clean": 41.45, "with_it": 39.4}, "largest_move_of_a_slab_atom_Å": 0.18, "wavenumbers_cm-1": "460i 220 450 457 580 587 672 684 837 902 3003 3011", "structure_Å": "C1 0.00 0.00 1.25; H2 0.21 0.03 2.33; C3 -1.90 -0.01 1.25; H4 -2.11 0.01 2.33; Ni(s) 1.46 0.76 0.13; Ni(s) -0.96 0.96 -0.03; Ni(s) 0.27 -1.40 0.08; Ni(s) -3.37 0.76 0.13; Ni(s) -2.19 -1.40 0.07"}}, "notes": ["No barrier was sought between the gas and its adsorbed state."], "run_times": ["a search for a fragment's poses with the learned potential PET-MAD (68 atoms): 101 s on 16 vCPUs (AMD EPYC).", "a search for a step's saddles with the learned potential PET-MAD (68 atoms): 415 s on 16 vCPUs (AMD EPYC).", "rev-vdW-DF2 search for a saddle and its ends in our DFT code, with the learned potential PET-MAD choosing the steps (68 atoms): 948 s on 16 vCPUs (Intel Xeon).", "rev-vdW-DF2 relaxation of a slab in our DFT code (64 atoms): 78 s on 16 vCPUs (AMD EPYC).", "rev-vdW-DF2 single point on a slab in our DFT code, with a search for lower electronic states, 3 runs (64 to 68 atoms): 145 to 318 s each on 16 vCPUs (AMD EPYC, Intel Xeon).", "r²SCAN+rVV10 single point on a slab in our DFT code, with a search for lower electronic states, 2 runs (64 to 68 atoms): 550 to 560 s each on 16 vCPUs (AMD EPYC, Intel Xeon).", "optB88-vdW single point on a slab in our DFT code, with a search for lower electronic states, 2 runs (64 to 68 atoms): 158 to 283 s each on 16 vCPUs (AMD EPYC, Intel Xeon).", "RPBE single point on a slab in our DFT code, with a search for lower electronic states, 2 runs (64 to 68 atoms): 135 to 316 s each on 16 vCPUs (AMD EPYC, Intel Xeon).", "searches for saddles and their ends with a learned potential, and not DFT (68 atoms): 7 s on one shared H100.", "rev-vdW-DF2 force constants of an adsorbate by finite differences in our DFT code (68 atoms): 394 s on 16 vCPUs (AMD EPYC)."]}